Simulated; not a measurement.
{"formula": "Mg7In", "space_group": "P-6m2", "property": "relaxed structure and formation energy", "method": {"name": "r²SCAN", "program": "dft", "known_error": "On alloys and other crystals with few anions or none in our tests, it missed measured formation enthalpies by 0.05 eV per atom and volumes by 1.5% on average. Its competing phases and elements may have used any of our builds. Put on one zero, their energies agreed within 0.13 meV per atom in nine of ten, but about one magnetic run in fifty ended in another state."}, "notes": ["A learned potential took the relaxation's first steps, and DFT finished it. No distortion of lower symmetry was looked for, except any that an order of spins or orbitals brings, so the crystal may be unstable against one.", "The hull is built from a list of measured and predicted phases of these elements, in the same method. Most of those were relaxed by a learned potential and then loosely by DFT, which in a few left the potential's cell as it was.", "The states at the Fermi level are averaged over about 0.1 eV.", "A label such as Mg1 counts that element's sites, in the structure's order.", "The formation energy is relative to hcp Mg and tetragonal In."], "values": {"formation_energy_eV_per_atom": -0.049, "energy_above_hull_meV_per_atom": 7, "cohesive_energy_eV_per_atom": 1.85, "band_gap_eV": 0.0, "states_at_fermi_level_per_eV_per_atom": 0.36, "unenhanced_sommerfeld_coefficient_mJ_per_K2_per_mol_of_atoms": 0.86, "density_g_per_cm3": 2.64, "volume_Å3_per_atom": 22.44, "magnetic_order": "none", "dimensions_of_bonding": 3, "is_polar": false, "nearest_neighbours_Å": {"Mg–Mg": 3.15, "Mg–In": 3.16}, "neighbours": {"Mg1": "12 Mg (6 at 3.15 and 6 at 3.17 Å) [anticuboctahedron]", "Mg2": "10 Mg at 3.15 to 3.19 Å and 2 In at 3.16 Å [anticuboctahedron]", "Mg3": "10 Mg (2 at 3.15, 6 at 3.16 and 2 at 3.19 Å) and 2 In at 3.17 Å [anticuboctahedron]", "In": "12 Mg (6 at 3.16 and 6 at 3.17 Å) [anticuboctahedron]"}, "lowest_mixture_of_other_formulas": [{"formula": "Mg3In", "space_group": "Pm-3m", "share_of_atoms": 0.5, "formation_energy_eV_per_atom": -0.111, "structure_is_from": "the Materials Project"}, {"formula": "Mg", "share_of_atoms": 0.5}], "energy_above_that_mixture_meV_per_atom": 7}, "structure": {"cell": {"a": 6.349, "c": 5.144}, "sites": [["Mg", "1a", 0, 0, 0], ["Mg", "3j", 0.501, 0.499, 0], ["Mg", "3k", 0.834, 0.166, 0.5], ["In", "1d", "1/3", "2/3", 0.5]], "relaxed_in": "r²SCAN", "before_relaxation": {"source": "a calculated one from the Open Quantum Materials Database", "space_group": "P-6m2", "cell": {"a": 6.338, "c": 5.233}, "sites": [["Mg", "1a", 0, 0, 0], ["Mg", "3j", 0.5008, 0.4992, 0], ["Mg", "3k", 0.8343, 0.1657, 0.5], ["In", "1d", "1/3", "2/3", 0.5]]}}, "notes_on_the_results": {"notes": ["Another structure of this formula, one from Alexandria in space group I4/mmm, lies 3 meV per atom above the crystal, which counts as a tie, and has nearly the same volume.", "No moments survive from a start with parallel spins."]}, "run_times": {"relaxation_and_ground_state": ["The learned potential PET-MAD, first guess at the structure, which DFT may not use (8 atoms): 11 s on 4 vCPUs (AMD EPYC).", "r²SCAN single point, 4 runs (8 atoms): from 10 s (252 k-points, light settings) to 18 s (640 k-points) on 4 vCPUs (Intel Xeon), summing to 63 s.", "r²SCAN relaxation (8 atoms, 288 k-points, 5 steps): 22 s on 4 vCPUs (Intel Xeon).", "r²SCAN relaxation (8 atoms, 640 k-points, 4 steps): 10 s on 16 vCPUs (Intel Xeon).", "r²SCAN single point with band energies (8 atoms, 288 k-points, bands at 136 k-points): 23 s on 4 vCPUs (Intel Xeon).", "Together these used 11 vCPU-minutes."]}}